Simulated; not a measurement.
{"formula": "Rb3NaV2Cl9", "space_group": "C2/m", "property": "relaxed structure and formation energy", "method": {"name": "r²SCAN+U+rVV10 (U = 1 eV on V)", "program": "dft", "known_error": "On oxides and halides with a U in our tests, it missed measured formation enthalpies by 0.03 eV per atom and volumes by 2% on average. Its competing phases and elements may have used any of our builds. Put on one zero, their energies agreed within 0.13 meV per atom in nine of ten, but about one magnetic run in fifty ended in another state."}, "notes": ["A learned potential took the relaxation's first steps, and DFT finished it. No distortion of lower symmetry was looked for, except any that an order of spins or orbitals brings, so the crystal may be unstable against one.", "The hull is built from a list of measured and predicted phases of these elements, in the same method. Most of those were relaxed by a learned potential and then loosely by DFT, which in a few left the potential's cell as it was.", "The energies of the metals with a U, and of O₂, F₂ and Cl₂, each have a shift that is fitted to measured formation enthalpies.", "A label such as Rb1 counts that element's sites, in the structure's order.", "The formation energy is relative to bcc Rb, bcc Na, V's fitted energy and Cl₂'s fitted energy.", "Our list of phases has no other structure of this formula, so none was compared.", "Its gap is called direct or indirect in the zone of the magnetic cell, which is twice as large as the crystal's primitive cell and folds its bands.", "In our tests on five chlorides and bromides, the gap in r²SCAN with a U was up to 1.5 eV too narrow.", "r²SCAN+U+rVV10 can choose the wrong magnetic order, or give one to a crystal that really has none.", "With a U, an order of the d orbitals can distort a crystal far more than it really does."], "caution": "Some of these results are doubtful; see the notes after them.", "values": {"formation_energy_eV_per_atom": -1.933, "energy_above_hull_meV_per_atom": 27, "band_gap_eV": 0.16, "gap_is_direct": true, "least_direct_gap_eV": 0.16, "density_g_per_cm3": 3.07, "volume_Å3_per_atom": 25.24, "magnetic_order": "antiferromagnetic", "kind_of_order_is_decided_in_this_method": true, "net_moment_μB_per_formula_unit": 0.0, "dimensions_of_bonding": 3, "is_polar": false, "nearest_neighbours_Å": {"V–Cl": 2.37, "Na–Cl": 2.65, "Rb–Cl": 3.5}, "neighbours": {"Rb1": "12 Cl (6 at 3.50, 4 at 3.53 and 2 at 3.55 Å) [RbCl₁₂ cuboctahedron]", "Rb2": "12 Cl at 3.53 to 3.64 Å [RbCl₁₂ cuboctahedron]", "Na": "6 Cl (2 at 2.65 and 4 at 2.66 Å) [NaCl₆ octahedron]", "V": "6 Cl at 2.37 to 2.51 Å [VCl₆ octahedron]", "Cl1 and Cl2": "2 V at 2.45 to 2.51 Å (180° apart) and 4 Rb at 3.53 to 3.64 Å", "Cl3 and Cl4": "1 V at 2.37 to 2.39 Å, 1 Na at 2.65 to 2.66 Å and 4 Rb at 3.50 to 3.56 Å"}, "lowest_mixture_of_other_formulas": [{"formula": "Rb2NaVCl6", "space_group": "Fm-3m", "share_of_atoms": 0.667, "formation_energy_eV_per_atom": -1.975, "structure_is_from": "the Materials Project"}, {"formula": "RbVCl3", "space_group": "P6_3/mmc", "share_of_atoms": 0.333, "formation_energy_eV_per_atom": -1.929, "structure_is_from": "the Materials Project"}], "energy_above_that_mixture_meV_per_atom": 27}, "structure": {"cell": {"a": 12.195, "b": 7.109, "c": 8.734, "beta": 90.5}, "sites": [["Rb", "2a", 0, 0, 0], ["Rb", "4i", 0.3324, 0, 0.3432], ["Na", "2c", 0, 0, 0.5], ["V", "4i", 0.3351, 0, 0.8368], ["Cl", "2b", 0, 0.5, 0], ["Cl", "4e", 0.25, 0.25, 0], ["Cl", "4i", 0.1742, 0, 0.683], ["Cl", "8j", 0.0862, 0.2602, 0.3186]], "relaxed_in": "r²SCAN+U+rVV10 (U = 1 eV on V)", "before_relaxation": {"source": "a calculated one from the Alexandria database", "space_group": "P-3m1", "cell": {"a": 7.194, "c": 8.902}, "sites": [["Rb", "1a", 0, 0, 0], ["Rb", "2d", "1/3", "2/3", 0.3404], ["Na", "1b", 0, 0, 0.5], ["V", "2d", "1/3", "2/3", 0.8386], ["Cl", "3e", 0.5, 0, 0], ["Cl", "6i", 0.176, 0.824, 0.6854]]}}, "notes_on_the_results": {"notes": ["The crystal's relaxation began in space group P-3m1 with 15 atoms in the primitive cell, and didn't keep that symmetry.", "Through its 6 Cl, Na shares corners with 6 V. Through its 6 Cl, V shares corners with 3 Na and 3 V (V–Cl–V 180°). That count leaves out Rb.", "Occupations of the d shells' natural orbitals, out of 1 for each spin, with U = 1 eV on V: V, majority 0.99 × 2, 0.58, 0.22, 0.20 and minority 0.17 × 2, 0.06, 0.05 × 2.", "The electrons with a U may settle in several states, and this is the lowest that a search found in this cell. The orbitals with a U have less symmetry than the starting structure, and the atoms were free to follow."]}, "run_times": {"relaxation_and_ground_state": ["The learned potential PET-OMat, first guess at the structure, which DFT may not use (15 atoms): 12 s on 4 vCPUs (Intel Xeon).", "r²SCAN+U+rVV10 single point, 4 runs (15 atoms): from 18 s (36 k-points, spin-polarised) to 25 s (100 k-points, light settings) on 4 vCPUs (Intel Xeon), summing to 86 s.", "r²SCAN+U+rVV10 single point, 18 runs (spin-polarised): from 6 s (15 atoms, 100 k-points, light settings) to 1.7 min (30 atoms, 144 k-points) on 16 vCPUs, summing to 9.5 min.", "r²SCAN+U+rVV10 search for the lowest filling of the orbitals, 3 runs (spin-polarised, light settings): from 94 s to 59 min (both of those: 30 atoms, 4 k-points) on 4 vCPUs (Intel Xeon), summing to 68 min.", "r²SCAN+U+rVV10 relaxation, 4 runs (spin-polarised): from 31 s (15 atoms, 135 k-points, 5 steps) to 3.0 min (30 atoms, 60 k-points, 7 steps) on 16 vCPUs (Intel Xeon), summing to 6.5 min.", "r²SCAN+U+rVV10 single point with band energies, 2 runs (30 atoms, 144 k-points, spin-polarised): 35 s (bands at 46 k-points) and 49 s (bands at 90 k-points) on 16 vCPUs (AMD EPYC).", "Together these used 9.3 vCPU-hours."]}}